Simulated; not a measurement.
{"series": "Ag through openings in monolayer 1T-SnS₂", "what_changes": "the opening", "about": "These values are gathered from the members' own records, and the series may have further members that aren't given here. A pair of members is compared in the methods that have both. The methods disagree on it if two put it in opposite orders, each by more than any stated margin, and it's otherwise too close to tell if one is within that margin. Signs are counted likewise. A percentage is null where the mean size is within the margin. Agreement between methods doesn't show that they're right.", "quantities": [{"quantity": "the barrier for one neutral atom to pass through, from where it lands on the upper face (0 where it falls into the opening; a low one can hide a deep trap, as it leaves out the energy to get away), in eV", "methods_and_checks": ["Plane-wave PAW DFT in our DFT code, on a neutral, free-standing sheet. r²SCAN+rVV10 (in TaS₂ and NbS₂, rev-vdW-DF2) relaxed the minima and paths, which the learned potential PET-MAD-S 1.6 proposed, and the other functionals are single points at its structures. The barriers are unchecked, as we found no measured one for a metal's passage through a known opening. Against related measurements, mostly on supported sheets or bulk crystals, r²SCAN+rVV10 missed two of our marks. Taking a top under the free atom's energy plus 0.3 eV as passable, it gave 4 of 5 reported outcomes (3 of them inferred with DFT's help), but not the only one that was blocked, Au at bilayer silica. For K on graphene it gave a binding 46% (0.46 eV) stronger, and a height just over 7% lower, than those on graphite, against marks of 25% and 7%. It met our marks on 6 bond lengths in graphene's holes (1.2% off on average; 4 are EXAFS fits of N-doped carbon powders) and on adatoms' sites and magnetism (5 of 6 right, but not Co's site). The search can miss a lower path or minimum. A second one, with other random starts and twice the effort, moved 5 of 58 random cases' barriers by over 0.1 eV: one down by 0.4 eV (53%), and four up by 8 to 14%. Another learned potential led DFT to a barrier over 0.1 eV lower in 2 of 27 (by 4 to 5%), and to such a deeper minimum in 1 of 28 (by 7% of its binding). Cells about twice as large moved 10 barriers by 0.05 eV on average (1.5% of their mean, but 45% of the smallest), and their binding energies by up to 7%, though the cases that depend most on the k-mesh weren't among them. In 4 cases VASP, on the same structures, differed by up to 0.02 eV in the barrier (at most 8%) and up to 0.13 eV in the binding energy (29% of that one)."], "members": [{"member": "no defect", "r²SCAN+rVV10": 2.78, "HSE06+rVV10": 2.86, "rev-vdW-DF2": 2.52, "RPBE": 2.65}, {"member": "one S vacancy in the upper face", "r²SCAN+rVV10": 1.35, "HSE06+rVV10": 1.29, "rev-vdW-DF2": 1.33, "RPBE": 1.46}, {"member": "two S vacancies, one in each face and as close as they can be", "note": "From above the atom can stop at a height of 1.7 Å, but a way that never rises more than 0.1 eV above that leads on to a minimum that is 0.09 eV lower, in r²SCAN+rVV10 on the coarser k-mesh. So that minimum is taken as the landing.", "r²SCAN+rVV10": 0.75, "HSE06+rVV10": 0.63, "rev-vdW-DF2": 0.79, "RPBE": 0.72}], "agreement": {"margin": 0.1, "all methods": {"on_each_member's_sign": {"agree": 3, "disagree": 0}, "on_each_pair's_order": {"agree": 3, "disagree": 0}}, "HSE06+rVV10 against r²SCAN+rVV10": {"on_each_member's_sign": {"agree": 3, "disagree": 0}, "on_each_pair's_order": {"agree": 3, "disagree": 0}, "mean_difference": -0.0333, "mean_absolute_difference_as_percent_of_the_mean_size": 5.3, "mean_absolute_difference_in_changes_between_members_as_percent_of_their_mean_size": 9.9}, "rev-vdW-DF2 against r²SCAN+rVV10": {"on_each_member's_sign": {"agree": 3, "disagree": 0}, "on_each_pair's_order": {"agree": 3, "disagree": 0}, "mean_difference": -0.08, "mean_absolute_difference_as_percent_of_the_mean_size": 6.6, "mean_absolute_difference_in_changes_between_members_as_percent_of_their_mean_size": 14.8}, "RPBE against r²SCAN+rVV10": {"on_each_member's_sign": {"agree": 3, "disagree": 0}, "on_each_pair's_order": {"agree": 3, "disagree": 0}, "mean_difference": -0.0167, "mean_absolute_difference_as_percent_of_the_mean_size": 5.5, "mean_absolute_difference_in_changes_between_members_as_percent_of_their_mean_size": 11.8}}}, {"quantity": "the atom's binding energy in the deepest minimum that was found at the opening with the sheet's atoms in their places, from the free atom (positive where it binds), in eV", "methods_and_checks": ["Plane-wave PAW DFT in our DFT code, on a neutral, free-standing sheet. r²SCAN+rVV10 (in TaS₂ and NbS₂, rev-vdW-DF2) relaxed the minima and paths, which the learned potential PET-MAD-S 1.6 proposed, and the other functionals are single points at its structures. The barriers are unchecked, as we found no measured one for a metal's passage through a known opening. Against related measurements, mostly on supported sheets or bulk crystals, r²SCAN+rVV10 missed two of our marks. Taking a top under the free atom's energy plus 0.3 eV as passable, it gave 4 of 5 reported outcomes (3 of them inferred with DFT's help), but not the only one that was blocked, Au at bilayer silica. For K on graphene it gave a binding 46% (0.46 eV) stronger, and a height just over 7% lower, than those on graphite, against marks of 25% and 7%. It met our marks on 6 bond lengths in graphene's holes (1.2% off on average; 4 are EXAFS fits of N-doped carbon powders) and on adatoms' sites and magnetism (5 of 6 right, but not Co's site). The search can miss a lower path or minimum. A second one, with other random starts and twice the effort, moved 5 of 58 random cases' barriers by over 0.1 eV: one down by 0.4 eV (53%), and four up by 8 to 14%. Another learned potential led DFT to a barrier over 0.1 eV lower in 2 of 27 (by 4 to 5%), and to such a deeper minimum in 1 of 28 (by 7% of its binding). Cells about twice as large moved 10 barriers by 0.05 eV on average (1.5% of their mean, but 45% of the smallest), and their binding energies by up to 7%, though the cases that depend most on the k-mesh weren't among them. In 4 cases VASP, on the same structures, differed by up to 0.02 eV in the barrier (at most 8%) and up to 0.13 eV in the binding energy (29% of that one)."], "members": [{"member": "no defect", "r²SCAN+rVV10": 1.71, "HSE06+rVV10": 1.53, "rev-vdW-DF2": 1.58, "RPBE": 0.91}, {"member": "one S vacancy in the upper face", "r²SCAN+rVV10": 2.3, "HSE06+rVV10": 2.02, "rev-vdW-DF2": 1.99, "RPBE": 1.26}, {"member": "two S vacancies, one in each face and as close as they can be", "r²SCAN+rVV10": 2.24, "HSE06+rVV10": 1.95, "rev-vdW-DF2": 1.93, "RPBE": 1.14}], "agreement": {"margin": 0.1, "all methods": {"on_each_member's_sign": {"agree": 3, "disagree": 0}, "on_each_pair's_order": {"agree": 2, "disagree": 0, "too_close_to_tell": 1}}, "HSE06+rVV10 against r²SCAN+rVV10": {"on_each_member's_sign": {"agree": 3, "disagree": 0}, "on_each_pair's_order": {"agree": 2, "disagree": 0, "too_close_to_tell": 1}, "mean_difference": -0.25, "mean_absolute_difference_as_percent_of_the_mean_size": 12.0, "mean_absolute_difference_in_changes_between_members_as_percent_of_their_mean_size": 18.6}, "rev-vdW-DF2 against r²SCAN+rVV10": {"on_each_member's_sign": {"agree": 3, "disagree": 0}, "on_each_pair's_order": {"agree": 2, "disagree": 0, "too_close_to_tell": 1}, "mean_difference": -0.25, "mean_absolute_difference_as_percent_of_the_mean_size": 12.0, "mean_absolute_difference_in_changes_between_members_as_percent_of_their_mean_size": 30.5}, "RPBE against r²SCAN+rVV10": {"on_each_member's_sign": {"agree": 3, "disagree": 0}, "on_each_pair's_order": {"agree": 2, "disagree": 0, "too_close_to_tell": 1}, "mean_difference": -0.98, "mean_absolute_difference_as_percent_of_the_mean_size": 47.0, "mean_absolute_difference_in_changes_between_members_as_percent_of_their_mean_size": 50.8}}}]}